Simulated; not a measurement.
{"formula": "CeMgInBr6", "space_group": "P-31c", "property": "Bader charges", "method": {"name": "r²SCAN+U (U = 1 eV on Ce), with Bader's analysis of the density", "program": "our DFT code", "known_error": "In our tests on over 100 crystals, our DFT code's and VASP's mean charges of an element differed by 0.01 e in the median, and by about 0.3 e at most, in perchlorates, where our DFT code's match a calculation with all the electrons."}, "notes": ["A Bader charge is not an oxidation state: in a salt it's usually smaller, and in an alloy it also counts how the atoms share the space.", "Our own script averages the atoms' charges, and gives any maximum of the density on a bond between two like atoms of a non-metal or metalloid to those atoms.", "The remaining notes are on the crystal's structure and ground state.", "In our tests on UO₂, CeO₂ and CeF₃, the gap in r²SCAN+U was about 1 to 3 eV too narrow (against the measured gaps in Chen and Kaltsoyannis, J. Phys. Chem. C 126, 11426, 2022; Lukens et al., Chemical Science, 2023; and Itoh et al., Journal of Luminescence, 2009).", "r²SCAN+U can choose the wrong magnetic order, or give one to a crystal that really has none."], "caution": "The crystal's structure or ground state is in some doubt; see the notes after the results.", "values": {"mean_charges_e": {"Ce": 2.0, "Mg": 1.72, "In": 0.79, "Br": -0.75}, "mean_basin_volumes_Å3": {"Ce": 21.2, "Mg": 6.1, "In": 33.3, "Br": 42.3}}, "structure": {"cell": {"a": 7.287, "c": 14.1}, "sites": [["Ce", "2c", "1/3", "2/3", 0.25], ["Mg", "2d", "2/3", "1/3", 0.25], ["In", "2b", 0, 0, 0], ["Br", "12i", 0.024, 0.3787, 0.6371]], "relaxed_in": "r²SCAN+U (U = 1 eV on Ce)", "starting_structure": "a calculated one from the Alexandria database"}, "ground_state": {"method": "r²SCAN+U", "program": "our DFT code", "energy_above_hull_meV_per_atom": 42, "magnetic_order": "ferromagnetic", "kind_of_order_is_decided_in_this_method": false}, "notes_on_the_results": {"notes": ["The basins leave out 3% of the cell, where the density is under 0.001 electrons per bohr³.", "The remaining notes are on the crystal's structure and ground state.", "The magnetic order is undecided, since the lowest states are too close to rank with confidence. The spins lie 7.3 Å or more apart and hardly couple, so they would be paramagnetic at all but the lowest temperatures."]}, "run_times": {"this_property": ["Our DFT code, r²SCAN+U single point with Bader charges (18 atoms, 75 k-points, spin-polarised): 41 s on 16 vCPUs (Intel Xeon)."]}}